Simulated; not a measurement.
{"formula": "YPt5Si2", "space_group": "Immm", "property": "electric field gradients and quadrupole couplings", "method": {"name": "r²SCAN", "program": "dft", "known_error": "These runs use's own PAW data, which differ from the ground state's."}, "notes": ["The gradients are for atoms at rest. Vzz is the tensor's principal value of largest size. A site's number counts its element's sites in the structure's order.", "Spin–orbit coupling is left out, which can move the gradients at and beside Pt. In our tests it moved some heavy elements' by next to nothing, and Bi's in Bi₂Se₃ by over half."], "caution": "Some of these results are doubtful; see the notes after them.", "structure": {"cell": {"a": 3.885, "b": 6.987, "c": 9.704}, "sites": [["Y", "2a", 0, 0, 0], ["Pt", "2d", 0.5, 0, 0.5], ["Pt", "8l", 0, 0.2025, 0.3526], ["Si", "4j", 0.5, 0, 0.2534]], "relaxed_in": "r²SCAN", "starting_structure": "a calculated one from the Alexandria database"}, "values": {"sites": {"Y": {"Vzz_1e21_V_per_m2": 5.81, "asymmetry": 0.32}, "Pt1": {"Vzz_1e21_V_per_m2": 5.07, "asymmetry": 0.46, "Vzz_axis": "along b"}, "Pt2": {"Vzz_1e21_V_per_m2": -6.11, "asymmetry": 0.95, "Vzz_axis": "at 21° to its shortest bond (to Si)"}, "Si": {"Vzz_1e21_V_per_m2": 3.87, "asymmetry": 0.3}}}, "ground_state": {"method": "r²SCAN", "program": "dft", "energy_above_hull_meV_per_atom": 53, "magnetic_order": "none"}, "notes_on_the_results": {"notes": ["By Löwdin's projections in the DFT code, Pt1's d orbitals hold 8.98 electrons, and dxy + dx²−y² − (dxz + dyz)/2 − dz² is −0.13, with z along the axis of Vzz; Pt2's d orbitals hold 9.00 electrons, and dxy + dx²−y² − (dxz + dyz)/2 − dz² is +0.13, with z along the axis of Vzz. These counts move charge from anions to cations, so they compare only between sites with like neighbours, and to about 0.03 electron. A positive imbalance makes Vzz more positive, but uneven p orbitals, which aren't counted, often outweigh it.", "The gradient at Pt1 and Pt2 is what is left of large parts that cancel.", "At Y and Si, a coarser mesh of k-points may change the gradient by up to a quarter, or by 0.04 × 10²¹ V/m² where it is small.", "We haven't compared a gradient at Pt1 and Pt2 with measurement, so the known error doesn't cover it.", "Where the asymmetry is near 1, Vzz's sign and axis say little."]}, "run_times": {"this_property": ["r²SCAN single point with electric field gradients (8 atoms, 3,600 k-points): 2.8 min on 4 vCPUs (Intel Xeon).", "r²SCAN single point with electric field gradients on a coarser k-mesh as a check (8 atoms, 1,536 k-points): 62 s on 4 vCPUs (Intel Xeon).", "r²SCAN single point (8 atoms, 675 k-points): 27 s on 4 vCPUs (AMD EPYC).", "Together these used 17 vCPU-minutes."]}}